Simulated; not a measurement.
{"property": "capture of carriers at a defect's level", "host": "wurtzite AlN", "formula": "AlN", "space_group": "P6_3mc", "defect": "O on a site of N next to a vacancy of Al", "symbol": "O_N–v_Al", "level": "(0/-1)", "series": ["Capture at the levels of O_N–v_Al in wurtzite AlN", "Capture at the (0/-1) level of O_N in wurtzite AlN, alone and with a neighbouring defect", "Capture at the (0/-1) level of v_Al in wurtzite AlN, alone and with a neighbouring defect"], "method": "Every value is calculated by DFT, and not measured, in our plane-wave PAW DFT code. Each is under its method's name: the screened hybrid HSE06; DD-r²SCAN, which is r²SCAN with a share of 1/ε∞ = 0.236 of unscreened exact exchange; the middle-range hybrid HISS; or plain r²SCAN, whose gap is too narrow. The cell has 160 sites, on r²SCAN's lattice, with one mean-value k-point and smooth cutoffs centred on 510 eV (HSE06 and HISS) and 540 eV (DD-r²SCAN and r²SCAN). Each charge's start came from a search of many sites, shapes and spins in r²SCAN and HSE06, on an earlier build. HSE06 relaxed those starts. To find two states that a downhill path joins, one charge's structure is then given the other charge and relaxed. Each method relaxed both states at those spins, and followed each along the line through the minima, with closed shells kept unpolarised. Lower electronic states were searched for at both minima's structures, and not at the other points. The points take a looser SCF tolerance than the default, which moved a test's energy by under 0.2 meV. Where the carrier leaves its orbital on the defect, the difference of the two curves is extended as a straight line. Levels have Kumagai and Oba's correction (Phys. Rev. B 89, 195205), and count from that method's own band edges. The ions beyond the cell are added, as a second vibration that a point charge displaces, to the relaxation energies, Huang–Rhys factors, light, barriers and cross-sections. Cross-sections follow Alkauskas, Yan and Van de Walle (Phys. Rev. B 90, 075202), on each method's anharmonic curves. All take HSE06's electron–phonon coupling with the bands within 26 meV of the edge, uncorrected for the cell's charge, and a point charge's Sommerfeld factor at HSE06's harmonic mean mass. That analysis is by our own code. There is no spin–orbit coupling, dispersion term, vibrational entropy or narrowing of the gap by vibrations.", "lab_check": {"result": "This kind missed most of the marks that were set before it was compared with measurements. Only its levels passed. The figures are HSE06's, mostly for Si, Ge and GaN, and no gate oxide or silicon nitride was checked.", "levels": "Passed in HSE06 and DD-r²SCAN, and missed in the other two. 55 of 57 were found, and missed by 0.13 eV on average (10% of the gap), and by up to 0.67. DD-r²SCAN's missed by 0.13, HISS's by 0.18 and r²SCAN's by 0.28. Differences within a host missed by 0.14 eV, which is 90% of their mean size, though those over 0.2 eV had the right sign in 93% of pairs. The only three in oxides (Ga₂O₃ and ZnO) were all about 0.4 eV too shallow (34 to 71% of their depth). HSE06's gaps of GaN and AlN are 8% too narrow, and the other hybrids' 5 to 16% too wide. Oxides' gaps may be further off.", "relaxation_energies": "Missed. 20 were too large by 0.17 eV on average (53% of the measured mean), as an offset and not a factor, and the other hybrids' were larger still. In GaN about 0.07 eV of that comes from how the measured ones are defined. Changes within a host were good to 28%, and those over 0.1 eV had the right sign in 96% of pairs. Ten phonon energies were 37% too low, largely as they leave out the ions beyond the cell.", "light": "Missed. All 16 energies were too low, by 0.45 eV on average (17%; DD-r²SCAN's missed by 12% and HISS's by 11%) and by up to 1.3 in ZnO, though changes over 0.2 eV within a host all had the right sign. Ten widths in GaN were within 11% on average, but their order was unreliable.", "cross_sections": "Missed badly. 30 of 44 got a value. The 16 that release under three times their relaxation energy were off by a median factor of 10, and by up to 10⁵. The other 14 were off by a median factor of about 6,000, and by up to 10¹⁰ or more, nearly all too low, as were all 7 at attractive centres.", "barriers": "Missed. The cross-sections' own had a value for only 11, which missed by 0.02 eV on average, or as much as their size. Of the 16 classical barriers on the curves, 8 were under 0.1 eV, and the rest were 0.12 to 2.3 eV. So a high barrier or a small cross-section here doesn't show that the real capture is slow."}, "known_error": "A random sample, of 69 levels of 25 defects, was repeated in HSE06 in a cell about twice as large, at one k-point. In gaps over 2 eV the levels moved by 0.3% of the gap on average, the relaxation energies by 1.5% of their mean and the barriers by 5% of theirs. In narrower gaps those were 1.3%, 7% and 27%, the last mostly in a few cases. Cross-sections typically moved under twofold, but at worst by over 10⁵ (in Ge). By the later, fuller set of those repeats, about one in nine distances between the minima, and one in seven Huang–Rhys factors, moved by 10% or more. Searching 26 crossings in all coordinates changed their barriers by about 20% of their mean, and lowered 5 by over 0.1 eV. In a small cell, VASP's HSE06 repeated 172 sums of the two relaxation energies to 0.3% of their mean in the wider gaps, and to 0.5% in the narrower. In one more it ended in another electronic state, and was 55% higher. A barrier that rests on an extended curve is rough. Searching 61 defects again, with three times the random moves, found a lower state at 7 of their 183 stable charges (4%).", "definitions": "Q is the mass-weighted distance along the straight line from the higher charge's minimum (x = 0) to the lower's (x = 1). A charge's relaxation energy is its energy at the other's structure above its own minimum. Its phonon energy is from the cell's curvature along Q about that minimum, and its Huang–Rhys factor counts the phonons in its relaxation. A barrier on the curves is the least classical energy at which the two states meet, with the carrier at its band's edge. Tunnelling or a crossing off the line can make a real activation energy far lower, and a repulsive centre's field adds to it. Marcus's is (released − λ)²/4λ, for the mean relaxation energy λ, where the two are within twofold. A capture is inverted if it releases more than the final charge's relaxation energy. Light's energies are vertical ones, between the level and that band's edge. They're given where they lie in the gap and both charges keep the carrier on the defect, and don't show that it glows. A width is at half height, for a Gaussian. It takes one vibration along the line for all those in the cell, and so is narrower than they would give wherever soft and stiff ones both take part. A cross-section is for direct capture by many phonons alone, into one final structure, and is the coefficient over √(3kT/m), with the density-of-states mass. It leaves out capture through excited or hydrogen-like states, other vibrations, Auger capture and light, so a real one can be far larger. The carrier is taken to be in its band, though many oxides trap holes by themselves. A host's atom between the sites, with an empty site beside it, has sometimes just swung aside by about 1 Å, with its bonds whole. A small v is a vacancy.", "notes_with_values_in_HSE06_unless_they_name_another_method": ["Some of these results are doubtful; see the notes after them."], "band_gap_eV": {"HSE06": 5.59, "DD-r²SCAN": 6.65, "HISS": 6.62, "r²SCAN": 4.91}, "level_above_valence_band_eV": {"HSE06": 1.94, "DD-r²SCAN": 2.49, "HISS": 2.43, "r²SCAN": 1.49}, "distance_between_the_minima_u½Å": {"HSE06": 1.18, "DD-r²SCAN": 1.24, "HISS": 1.26, "r²SCAN": 0.93}, "longest_move_of_an_atom_Å": {"HSE06": 0.11, "DD-r²SCAN": 0.11, "HISS": 0.12, "r²SCAN": 0.07}, "part_of_each_relaxation_energy_from_ions_beyond_the_cell_eV": 0.2, "states": [{"charge": 0, "net_spin_μB": 2, "structure_in_HSE06": "One O lies on a 4-fold site of N, with 3 Al at 1.82 Å. A 4-fold site of Al is empty, 2.18 Å from the O.", "relaxation_energy_eV": {"HSE06": 0.63, "DD-r²SCAN": 0.75, "HISS": 0.86, "r²SCAN": 0.52}, "phonon_energy_meV": {"HSE06": 53, "DD-r²SCAN": 57, "HISS": 59, "r²SCAN": 54}, "Huang_Rhys_factor": {"HSE06": 9.8, "DD-r²SCAN": 11.0, "HISS": 13.0, "r²SCAN": 7.7}}, {"charge": -1, "net_spin_μB": 1, "structure_in_HSE06": "One O lies 0.30 Å from a 4-fold site of N, with 3 Al at 1.81 to 1.82 Å. A 4-fold site of Al is empty, 2.19 Å from the O.", "relaxation_energy_eV": {"HSE06": 0.64, "DD-r²SCAN": 0.81, "HISS": 0.9, "r²SCAN": 0.49}, "phonon_energy_meV": {"HSE06": 57, "DD-r²SCAN": 60, "HISS": 63, "r²SCAN": 58}, "Huang_Rhys_factor": {"HSE06": 9.4, "DD-r²SCAN": 12.0, "HISS": 13.0, "r²SCAN": 6.7}}], "electron_capture": {"reaction": "O_N–v_Al(0) + e⁻ → O_N–v_Al(-1)", "centre": "neutral", "energy_released_eV": {"HSE06": 3.65, "DD-r²SCAN": 4.16, "HISS": 4.18, "r²SCAN": 3.42}, "barrier_rests_on_an_extended_curve_in": "DD-r²SCAN, HISS and r²SCAN", "barrier_on_the_curves_eV": {"HSE06": "not found, as the level stops moving", "DD-r²SCAN": "over 2.5", "HISS": "over 2.5", "r²SCAN": "over 2.5"}, "Marcus's_barrier_eV": {"HSE06": "over 2.5", "DD-r²SCAN": "over 2.5", "HISS": "over 2.5", "r²SCAN": "over 2.5"}, "emitted_light_eV": {"HSE06": 3.02, "DD-r²SCAN": 3.35, "HISS": 3.28, "r²SCAN": 2.93}, "its_width_at_0_K_eV": {"HSE06": 0.43, "DD-r²SCAN": 0.52, "HISS": 0.59, "r²SCAN": 0.44}, "absorbed_light_that_frees_the_carrier_eV": {"HSE06": 4.28, "DD-r²SCAN": 4.91, "HISS": 5.04, "r²SCAN": 3.94}, "direct_multiphonon_cross_section_at_300_K_cm²": {"DD-r²SCAN": "under 1e-24", "HISS": "under 1e-24", "r²SCAN": "under 1e-24"}, "in_HSE06": {"coupling_eV_per_u½Å": 0.0098, "coupling_taken_at": "O_N–v_Al(-1)", "Sommerfeld_factor_at_300_K": 1.0}}, "hole_capture": {"reaction": "O_N–v_Al(-1) + h⁺ → O_N–v_Al(0)", "centre": "attractive", "energy_released_eV": {"HSE06": 1.94, "DD-r²SCAN": 2.49, "HISS": 2.43, "r²SCAN": 1.49}, "barrier_rests_on_an_extended_curve_in": "HISS", "barrier_on_the_curves_eV": {"DD-r²SCAN": "not found, as too few points count"}, "Marcus's_barrier_eV": {"HSE06": 0.67, "DD-r²SCAN": 0.93, "HISS": 0.69, "r²SCAN": 0.47}, "emitted_light_eV": {"HSE06": 1.31, "DD-r²SCAN": 1.74, "HISS": 1.58, "r²SCAN": 0.96}, "its_width_at_0_K_eV": {"HSE06": 0.47, "DD-r²SCAN": 0.48, "HISS": 0.54, "r²SCAN": 0.48}, "absorbed_light_that_frees_the_carrier_eV": {"HSE06": 2.58, "DD-r²SCAN": 3.3, "HISS": 3.33, "r²SCAN": 1.98}, "doubts_on_the_cross_section": "In HSE06 the capture releases over three times its relaxation energy, where one vibration gives far too little, and other routes usually take over. An attractive centre often captures much faster through its hydrogen-like states.", "direct_multiphonon_cross_section_at_300_K_cm²": {"HSE06": 1.6e-19, "HISS": 8.3e-20, "r²SCAN": 2.8e-17}, "its_range_among_the_hybrids_in_decades": 0.3, "in_HSE06": {"coupling_eV_per_u½Å": 0.021, "coupling_taken_at": "O_N–v_Al(0)", "Sommerfeld_factor_at_300_K": 16.0, "coefficient_at_300_K_cm³_per_s": 1.4e-12, "cross_section_cm²": {"150 K": 2e-19, "450 K": 2.2e-19}, "its_activation_energy_near_300_K_eV": 0.01}}, "agreement_between_methods": {"the_level_lies": {"in the gap's lower half": "HSE06, DD-r²SCAN, HISS and r²SCAN"}, "the_lower_barrier_on_the_curves_is": {"the hole's": "HISS and r²SCAN"}, "the_electron's_capture_is": {"inverted": "HSE06, DD-r²SCAN, HISS and r²SCAN"}, "the_hole's_capture_is": {"inverted": "HSE06, DD-r²SCAN, HISS and r²SCAN"}, "range_of_λ_among_the_hybrids_as_percent_of_its_mean": 32}, "atoms_in_HSE06": {"orbital_that_takes_the_carrier": "By Löwdin's projections at x = 0.5 and one k-point, which can make like atoms differ, it has 52% on N2 (mostly p) and 23% on N1 (mostly p), and 3% on the half of the atoms that is furthest from the defect.", "bonds_and_near_distances_that_change_most_Å_from_0_to_-1": ["N3–N1 3.366 → 3.472", "Al5–N2 1.885 → 1.801", "N1–O1 3.437 → 3.519", "Al7–N2 1.866 → 1.797", "Al6–N2 1.866 → 1.798", "N2–O1 3.545 → 3.494", "Al5–N4 1.877 → 1.915", "Al8–N5 1.927 → 1.963", "Al4–N1 1.830 → 1.796"], "shortest_distances_between_a_vacancy's_neighbours_Å": ["N–N 3.37 → 3.41 (3.07 in the perfect crystal)", "N–N 3.37 → 3.47 (3.07 in the perfect crystal)", "N–N 3.49 → 3.45 (3.11 in the perfect crystal)", "N–O 3.44 → 3.52 (3.07 in the perfect crystal)", "N–O 3.55 → 3.49 (3.11 in the perfect crystal)", "N–O 3.55 → 3.56 (3.11 in the perfect crystal)"], "columns": "atom | place at x = 0, in Å from the defect's middle | move to x = 1, in Å | moments at x = 0 and 1, in μB | Bader charges likewise", "nearest_atoms": ["O1 | 0.00 1.03 -0.34 | -0.01 0.01 0.00 | 0.00 0.00 | -1.75 -1.75", "Al1 | 1.55 1.68 0.34 | 0.00 -0.02 0.00 | 0.00 0.00 | 2.50 2.50", "Al2 | -1.55 1.68 0.34 | 0.00 0.00 0.01 | 0.00 0.00 | 2.50 2.50", "Al3 | 0.00 0.78 -2.15 | 0.00 -0.02 0.00 | 0.00 0.00 | 2.50 2.50", "N1 | 0.00 -1.05 2.39 | -0.02 0.02 0.11 | 0.20 0.03 | -2.26 -2.40", "N2 | 1.75 -2.05 -0.31 | -0.06 0.03 0.02 | 0.67 0.04 | -1.81 -2.39", "N3 | -1.75 -2.05 -0.31 | -0.02 0.00 -0.01 | 0.67 0.71 | -1.81 -1.77", "Al4 | 0.00 0.73 2.83 | 0.00 0.00 0.03 | 0.01 0.00 | 2.48 2.48", "N4 | 0.00 -1.01 -2.71 | 0.01 -0.01 -0.01 | 0.01 0.01 | -2.47 -2.48", "Al5 | 1.55 -1.93 -2.18 | 0.01 -0.01 0.10 | 0.03 0.00 | 2.48 2.48", "Al6 | 3.13 -1.01 0.38 | -0.06 -0.06 -0.04 | 0.03 0.00 | 2.48 2.48", "Al7 | 1.54 -3.77 0.38 | 0.02 0.08 -0.04 | 0.03 0.00 | 2.48 2.48", "Al8 | 0.00 -1.04 5.28 | 0.00 0.00 -0.05 | 0.00 0.00 | 2.48 2.49", "N5 | 0.00 -1.03 7.21 | 0.00 0.00 -0.02 | 0.00 0.00 | -2.48 -2.48"]}, "curves_in_HSE06": {"columns": "x | Q in u½Å | the cell's energy in eV above its own minimum, of O_N–v_Al(0) | of O_N–v_Al(-1). Brackets mark a point that the curve leaves out, as one charge's electrons are changing their state there or before it, and a dash one that wasn't obtained.", "points": ["-2.35 | -2.76 | 2.590 | –", "-1.71 | -2.01 | 1.394 | –", "-1.12 | -1.32 | 0.599 | (1.329)", "-0.55 | -0.65 | 0.146 | 0.774", "0.00 | 0.00 | 0.000 | 0.437", "0.25 | 0.29 | 0.029 | 0.275", "0.50 | 0.59 | 0.114 | 0.130", "0.75 | 0.88 | 0.250 | 0.033", "1.00 | 1.18 | 0.430 | 0.000", "1.51 | 1.78 | 0.932 | 0.149", "2.03 | 2.38 | 1.635 | 0.608", "2.55 | 2.99 | (2.618) | 1.407", "3.08 | 3.63 | – | 2.607"]}, "host_crystal": {"primitive_cell_Å": ["3.1071 0.0000 0.0000", "-1.5536 2.6908 0.0000", "0.0000 0.0000 4.9789"], "supercell_matrix": [[-4, 0, 0], [1, -2, 2], [2, 5, 0]], "nearest_image_Å": 12.4, "means_over_directions_in_r²SCAN": {"optical_permittivity": 4.24, "static_permittivity": 8.23, "mean_longitudinal_optical_phonon_meV": 113}, "masses_of_one_band_and_valley_in_HSE06": {"electron": {"density_of_states": 0.3, "harmonic_mean": 0.3}, "hole": {"density_of_states": 1.6, "harmonic_mean": 0.64}}}, "notes_on_the_results": {"notes_with_values_in_HSE06_unless_they_name_another_method": ["In the search for starts O_N–v_Al(0) had another spin within 0.1 eV, so its spin is undecided.", "In HSE06 the level stops moving along the line before it reaches the conduction band. An excited state, which an extended curve may follow, or other motions could still take it there, so this doesn't show that electrons are captured slowly.", "In HSE06 the carrier moves to other atoms on the way to the conduction band, and the curves follow it. Its first orbital might still reach the band.", "In DD-r²SCAN the carrier moves to other atoms on the way to the valence band, and the curves follow it. Its first orbital might give a lower barrier."]}, "run_times": ["HSE06 relaxation and search for lower electronic states in our DFT code, 3 runs (159 atoms): 18 to 29 s each on one H100.", "HSE06 in our DFT code: both charges' relaxations, the points of both curves, and the searches for lower electronic states (159 atoms): 148 s on one H100.", "HSE06 relaxation of the perfect supercell, and band edges in the primitive cell, in our DFT code (160 atoms): 10 s on one H200.", "HSE06 electron–phonon couplings with the band edges in our DFT code (159 atoms): 126 s on one H100.", "DD-r²SCAN in our DFT code: both charges' relaxations, the points of both curves, and the searches for lower electronic states (159 atoms): 213 s on one H100.", "DD-r²SCAN relaxation of the perfect supercell, and band edges in the primitive cell, in our DFT code (160 atoms): 15 s on one H200.", "HISS in our DFT code: both charges' relaxations, the points of both curves, and the searches for lower electronic states (159 atoms): 218 s on one H100.", "HISS relaxation of the perfect supercell, and band edges in the primitive cell, in our DFT code (160 atoms): 26 s on one H200.", "r²SCAN in our DFT code: both charges' relaxations, the points of both curves, and the searches for lower electronic states (159 atoms): 720 s on 32 vCPUs (AMD EPYC 9755).", "r²SCAN relaxation of the perfect supercell, and band edges in the primitive cell, in our DFT code (160 atoms): 20 s on one H200."]}